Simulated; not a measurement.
{"formula": "Cs3Au2F", "space_group": "Cmcm", "property": "Mössbauer parameters", "of": {"nucleus": "197Au"}, "method": {"name": "r²SCAN", "program": "dft", "known_error": "Those of linear gold(I) were 11 to 38% too small, and those of square-planar gold(III) up to 1.9 mm/s off, most of all where the measured one is near zero."}, "notes": ["Spin–orbit coupling is left out, which can move the gradients at and beside Au. In our tests it moved some heavy elements' by next to nothing, and Bi's in Bi₂Se₃ by over half.", "The line was fitted to shifts from −1.47 to +2.45 mm/s, so one outside that range may be further off.", "The remaining notes are on the crystal's structure and ground state.", "In an intermetallic compound, boride, carbide or silicide of a transition metal, the gap in r²SCAN can be too wide as well as too narrow."], "values": {"sites": {"Au1": {"isomer_shift_mm_per_s": null, "quadrupole_splitting_mm_per_s": -0.39, "Vzz_1e21_V_per_m2": -3.52, "asymmetry": 0.46, "Vzz_axis": "along c"}, "Au2": {"isomer_shift_mm_per_s": null, "quadrupole_splitting_mm_per_s": 0.13, "Vzz_1e21_V_per_m2": 1.24, "asymmetry": 0.36, "Vzz_axis": "along c"}}}, "structure": {"cell": {"a": 4.61, "b": 25.215, "c": 8.223}, "sites": [["Cs", "4c", 0, 0.2189, 0.25], ["Cs", "8f", 0, 0.4169, 0.0056], ["Au", "4c", 0, 0.0023, 0.25], ["Au", "4c", 0, 0.8336, 0.25], ["F", "4c", 0, 0.6561, 0.25]], "relaxed_in": "r²SCAN", "starting_structure": "a calculated one from the Alexandria database"}, "ground_state": {"method": "r²SCAN", "program": "dft", "energy_above_hull_meV_per_atom": 50, "magnetic_order": "none"}, "notes_on_the_results": {"notes": ["The parameters are for atoms at rest. Velocities are for the γ ray of 77.3 keV. The splitting has the sign of eQVzz, for the ground level's tabulated quadrupole moment Q of +547 mb (Stone, IAEA, INDC(NDS)-0833, 2021). A site's number counts its element's sites in the structure's order.", "At Au1 the isomer shift comes out as +8.33 mm/s.", "At Au2 the isomer shift comes out as +8.23 mm/s.", "By Löwdin's projections in the DFT code, Au1's d orbitals hold 9.83 electrons, and dxy + dx²−y² − (dxz + dyz)/2 − dz² is −0.01, with z along the axis of Vzz; Au2's d orbitals hold 9.85 electrons, and dxy + dx²−y² − (dxz + dyz)/2 − dz² is −0.01, with z along the axis of Vzz. These counts move charge from anions to cations, so they compare only between sites with like neighbours, and to about 0.03 electron. A positive imbalance makes Vzz more positive, but uneven p orbitals, which aren't counted, often outweigh it.", "The isomer shift is against a source in Pt, from the density at the nucleus by a straight line that is fitted to the measured shifts of 12 sites. It misses those by nearly a fifth of their range, so the shift isn't given as a value."]}, "run_times": {"this_property": ["r²SCAN single point with electric field gradients (12 atoms, 135 k-points): 19 s on 4 vCPUs (Intel Xeon).", "r²SCAN single point (12 atoms, 135 k-points): 49 s on 4 vCPUs (Intel Xeon).", "Together these used 4.5 vCPU-minutes."]}}